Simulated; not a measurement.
{"formula": "Y4As2PSe", "space_group": "P2/m", "property": "optical response and colour of a metal", "method": {"name": "r²SCAN", "program": "dft", "known_error": "In our tests on 21 metals, its reflectance near 633 nm missed the measured one by 4 percentage points in the median, but by 19 to 28 in copper, TiN and AuAl₂, and in an earlier test by 38 in VN."}, "notes": ["The spectrum is that of independent particles, without local fields or spin–orbit coupling. The free electrons' damping isn't calculated, but taken as 0.1 eV. The transitions between bands are smeared by 0.1 eV, and their lifetimes, which would smooth peaks and dips, are left out.", "A reflectance is a flat surface's at normal incidence, and the colour is that of its mirror reflection in daylight. They and ε are means over polarisations. The film is free-standing and has that mean ε, and the sunlight is AM1.5G. The sphere is far smaller than the wavelength, and a value for a range is a mean over photon energy.", "The lowest plasmon is taken as the first energy at which ε₁ rises through zero with an ε₂ under 2, or under 5 if that zero is sharp. The strongest peak of energy loss can lie far higher."], "values": {"unscreened_plasma_energy_of_free_electrons_eV": 3.92, "polarisation_of_plasmon_and_onset": "none, as they are those of the mean ε", "lowest_plasmon_eV": 1.2, "interband_onset_eV": null, "width_of_clear_window_above_plasmon_eV": 0.33, "reflectance_percent": {"450 nm": 34, "550 nm": 30, "633 nm": 28, "650 nm": 28}, "permittivity_at_633_nm": {"ε1": 8.0, "ε2": 5.0}, "interband_ε2": {"0.5 eV": 2.4, "0.75 eV": 0.53, "1 eV": 0.24, "1.25 eV": 0.17, "1.5 eV": 0.72, "2 eV": 4.8, "3 eV": 8.8, "5 eV": 8.9}, "colour_CIELAB": {"L*": 61, "a*": -1, "b*": -5, "C*": 5}, "sunlight_absorbed_by_an_opaque_piece_percent": 63, "daylight_through_a_10_nm_film_percent": 52, "width_of_hyperbolic_range_eV": 0.0, "absorption_of_a_small_sphere_in_water_um2_per_um3": {"400 to 700 nm": 9.6, "700 to 1350 nm": 14}, "mean_interband_ε2_from_800_to_2500_nm": 0.53}, "structure": {"cell": {"a": 7.056, "b": 4.082, "c": 7.072, "beta": 109.4}, "sites": [["Y", "2m", 0.2514, 0, 0.7575], ["Y", "2n", 0.2454, 0.5, 0.2405], ["As", "1a", 0, 0, 0], ["As", "1f", 0, 0.5, 0.5], ["P", "1e", 0.5, 0.5, 0], ["Se", "1g", 0.5, 0, 0.5]], "relaxed_in": "r²SCAN", "starting_structure": "a calculated one from the Alexandria database"}, "ground_state": {"method": "r²SCAN", "program": "dft", "energy_above_hull_meV_per_atom": 10, "magnetic_order": "none"}, "notes_on_the_results": {"notes": ["With the transitions between bands, the lowest plasmon lies at 1.20 eV, where the mean ε₁ rises through zero and ε₂, with the free electrons' part, is 1.0.", "Up to 8 eV, the mean ε₂ of the transitions between bands has a local peak of 9.0 at 4.6 eV. It is already over 1 at 0.3 eV, the lowest energy that is looked at, so no onset is given. But it falls under 1 higher up. Counting only energies below 5 eV, it stays there longest from 0.63 eV, and that stretch ends at 1.53 eV. It stays under 1 from the plasmon up to 1.53 eV, which is a clear window of 0.33 eV.", "Between 0.5 and 5 eV, a small sphere of it in water absorbs with its most prominent peak at 1.06 eV, where its cross-section for each volume is 74 μm² per μm³ and ε is −3.5 + 1.4i for the polarisation that absorbs most. The sphere's plasmon needs ε₁ near −3.5 and a small ε₂.", "From 6.21 eV to 6.31 eV, ε₁ is negative for one polarisation and positive for another. But to count as hyperbolic it has to be larger in size than ε₂ in both, and no such range is 0.05 eV wide. Within that stretch it comes nearest at 6.25 eV, where ε is −0.18 + 8.0i at 8° from c and 0.17 + 8.7i along b."]}, "run_times": {"this_property": ["r²SCAN single point with independent-particle optics (8 atoms, 324 k-points, 123 bands, k·p interpolation between the k-points): 2.6 min on 4 vCPUs (AMD EPYC)."]}}